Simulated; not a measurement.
{"step": "BBr* + H* → HBr* + B*", "face": "Mo(321)", "about": "Part of a network of reactions for the thermal atomic layer deposition of Mo on itself. The slab was cut from the crystal at rev-vdW-DF2's lattice (a = 3.149 Å), and is 8.2 Å thick, with its lowest 45% of atoms held. It has narrow (110) terraces, between close-packed steps. In rev-vdW-DF2's tests of this slab with Cl, CO and an adatom, a finer k-mesh than the energies' moved an energy of adsorption by up to 0.02 eV (0.9%), a wider cell (where the site was the same) by 0.010 eV (0.5%), and more held layers by 0.007 eV (0.4%), where the percentages are of those energies' mean size.", "method": "Plane-wave PAW DFT in our DFT code. rev-vdW-DF2 made the structures and vibrations, from starts that learned potentials proposed, and r²SCAN+rVV10, optB88-vdW and RPBE are single points on those structures. optB88-vdW is close kin to rev-vdW-DF2, so their agreement shows little, and RPBE has no dispersion, so it binds large fragments too weakly. A star marks what is adsorbed. Each fragment is alone in its cell on a clean face, where a film that grows is crowded and rough. Energies are electronic, with no zero-point energy unless they say so. The slab is Mo66, with its lowest 30 atoms held, in a cell of 1.11 nm² by 22.5 Å, with a dipole correction. Its k-mesh is 2×2 shifted for structures and 3×3 for energies, which are extrapolated from a Gaussian smearing of 0.2 eV. Each energy had a search for lower electronic states. rev-vdW-DF2's also tested for a magnet, and the other methods have spin only where it found one. Reactants and products are each at their lowest found, and apart, from runs that aren't among those timed here.", "search": "The learned potential PET-MAD began 36 scans and 80 guesses with the bonds half made, and refined the lowest.", "known_errors": ["Against 9 binding energies of H, O and small molecules on Ru, Rh and Ir, derived from measurements, the mean absolute error was 0.33 eV (29% of the mean size) in rev-vdW-DF2, 0.49 (43%) in r²SCAN+rVV10, 0.33 (29%) in optB88-vdW and 0.29 (25%) in RPBE. In rev-vdW-DF2, all of them were too strong. RPBE's error is mostly that of NH₃ and two alkanes, which it binds too weakly or not at all. In rev-vdW-DF2, 7 differences between them of over 0.2 eV (0.61 on average) were 25% off, and 100% had the right sign. So rev-vdW-DF2 missed our pass mark (0.2 eV and 25%, with differences under 50% off and 85% right in sign). Trends between faces are barely tested. No measured case had a halogen, a precursor or a large ligand, or was on Mo or a compound.", "A random 162 steps were searched again on PET-MAD alone, about three times as hard and from another seed. In rev-vdW-DF2 its top was over 0.1 eV lower (about 14% of a typical barrier) in 24, and that much higher in 11. Only 10 of the lower ones were converged saddles that lead to the products, and those were at most 0.5 eV lower.", "As a test of the program alone, VASP made r²SCAN+rVV10 single points on the same structures for 1099 steps of smaller fragments without spin. Its barriers differed from our DFT code's by a mean 0.004 eV (0.6% of their mean size), and by at most 0.03."], "outcome": "Its barrier is unknown, which doesn't show that the step is slow. The search with the potential found no path from these reactants to these products.", "reaction_energy_eV": {"rev-vdW-DF2": 1.74, "r²SCAN+rVV10": 1.85, "optB88-vdW": 1.74, "RPBE": 1.72, "range": "0.13 eV, 7% of their mean size (0.11 eV without RPBE)", "signs": "agree"}, "run_times": ["a search for a fragment's poses with the learned potential PET-MAD (68 atoms): 192 s on 16 vCPUs (Intel Xeon).", "a search for a step's saddles with the learned potential PET-MAD (69 atoms): 1,961 s on 16 vCPUs (Intel Xeon)."]}